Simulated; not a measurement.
{"formula": "CuGaSe2", "space_group": "I-42d", "property": "point defect", "of": {"defect": "Cu on Ga's site"}, "method": {"name": "DD-RSH-CAM supercell at one k-point, with the atoms relaxed from where r²SCAN left them after a search in PBEsol, and corrected for its size, with r²SCAN's changes of energy in a larger supercell of 128 atoms", "program": "VASP 6.6.1, with our DFT code for the band gap and the permittivities, and pydefect 0.10.1 for the correction", "known_error": "This sort of defect wasn't checked systematically, but donors' levels deeper than 0.1 eV were 0.4 eV from measured ones on average, and anion vacancies' 0.2 eV; those tests had no larger supercell and no relaxation in the hybrid."}, "notes": ["Charges from +2 to −4 were calculated, in a supercell of 48 atoms whose images lie 10.5 Å apart. There, at one mean-value k-point, away from Γ, VASP relaxed 21 defect structures with PBEsol, and then, with r²SCAN, the best at each charge that the defect held. A relaxation stops, often at its first step in the second functional, once it is predicted to gain under 4 meV more in the first or 8 meV in the second, and that gain is counted. One that runs out of steps may have up to 50 meV left. The size correction (after Kumagai and Oba) uses a static permittivity of 11.7 to 12.5 by axis.", "Where Cu has a partly filled d or f shell, its levels are less sure, since its starting structures and spins are r²SCAN's, and a hybrid too can misplace such a shell.", "Only the nearest neighbours are listed, so longer bonds may be left out.", "The remaining notes are on the crystal's structure and ground state.", "r²SCAN puts Cu's and Ag's filled d levels too high, so such a compound's gap is typically 0.6 to 1.1 eV too narrow, and can close."], "caution": "Some of these results are doubtful; see the notes after them.", "values": {"host_band_gap_eV": 2.01, "stable_charges": null, "transition_levels": [{"charges": "+1/-1", "above_valence_band_eV": null, "below_conduction_band_eV": null}, {"charges": "-1/-2", "above_valence_band_eV": 1.58, "below_conduction_band_eV": 0.43}], "capture_of_a_carrier": {"charge_before": -2, "captures": "hole", "zero_phonon_line_eV": 1.58, "relaxation_energy_eV": 0.16, "mean_phonon_energy_meV": 24, "huang_rhys_factor": 6.7, "classical_barrier_to_nonradiative_capture_eV": 3.12, "emission_peak_if_radiative_eV": 1.42, "emission_width_at_300_K_eV": 0.22}}, "structure": {"cell": {"a": 5.608, "c": 11.099}, "sites": [["Cu", "4a", 0, 0, 0], ["Ga", "4b", 0, 0, 0.5], ["Se", "8d", 0.2464, 0.25, 0.125]], "relaxed_in": "r²SCAN", "starting_structure": "a measured one from the Crystallography Open Database"}, "ground_state": {"method": "r²SCAN", "program": "our DFT code", "energy_above_hull_meV_per_atom": 0, "magnetic_order": "none"}, "notes_on_the_results": {"notes": ["VASP then relaxed the perfect cell and six of the defect's structures in DD-RSH-CAM, on the same lattice. The perfect cell's atoms moved by up to 0.09 Å, which gained 0.29 eV, and the defect's structures were given the same moves beforehand. The valence-band top is the perfect cell's highest level, moved by r²SCAN's step from its k-point to the true top. The gap of 2.01 eV is DD-RSH-CAM's by our DFT code on r²SCAN's structure, plus the 0.13 eV by which relaxing widened it at the cell's k-point. DD-RSH-CAM's share of exact exchange falls from 100% at short range to 10% at long range, which is the inverse of the crystal's electronic permittivity, and is half way between at 0.4 Å. In our tests DD-RSH-CAM gives Cu₂O its measured gap, but makes those of CuCl, CuBr and CuI 0.5 to 0.8 eV too wide.", "With r²SCAN, VASP also relaxed the states that are stable or nearly so in a larger supercell, of 128 atoms whose images lie 15.8 Å apart, and corrected them likewise. That changed their energies by +0.03 eV at −1 and −0.02 eV at −2. DD-RSH-CAM wasn't run in that cell, and its energies at those charges are given the same changes.", "As the Fermi level rises through the gap, the defect's charge seems to go from +1 to −1, then −2. (+1/−1) isn't settled: at a charge of 0, a further hole may well be held like the one before it, but this method can't show by how much. The charge of +1 may not be stable at all, since the state at a charge of 0 may lie lower. (−1/−2) lies 1.58 eV above the valence-band top and 0.43 eV below the conduction-band bottom.", "Counting from the valence-band top, the study from r²SCAN's energies, in HSE06's gap of 1.3 eV, has (0/−1) not settled; (−1/−2) at 1.08 eV. That puts (−1/−2) 0.27 eV below HSE06's conduction-band bottom.", "At a charge of −2, it has 4 Se at 2.41 to 2.44 Å, where Ga had 4 Se at 2.41 Å. At a charge of −1, with one unpaired electron and 90% of the atoms' spin on one Cu, it has 4 Se at 2.41 to 2.45 Å, where Ga had 4 Se at 2.41 Å. At a charge of +1, with one unpaired electron and 79% of the atoms' spin on one Cu, it has 4 Se at 2.39 to 2.46 Å, where Ga had 4 Se at 2.41 Å.", "The defect's own relaxation in DD-RSH-CAM gained 0.06 eV at +2, 0.16 eV at +1, 0.05 eV at 0, 0.60 eV at −1 and 0.07 eV at −2. At a charge of +1 a carrier has a wide orbital, which in so small a cell gains up to 0.19 eV too much by exchange with itself, so it may be bound that much less.", "At a charge of −2 the defect can capture a hole from the valence-band top, which frees 1.58 eV. The atoms then move, by 1.5 amu^½ Å in mass-weighted distance, and give 0.16 eV to phonons, so the emission peaks at 1.42 eV. Of that relaxation, 0.05 eV is the correction for the cell's size, mostly for the ions' polarisation beyond it. The motion and its forces are only those within the cell. By the forces that set off that motion, the phonons' mean energy is 24 meV, and so the Huang–Rhys factor is 6.7. That makes the band 0.15 eV wide at half its height in the cold, and 0.22 eV at 300 K. The two states' parabolas cross 3.1 eV up, which is the classical barrier to capture without light. Any error in DD-RSH-CAM's gap passes into these energies. Stiff modes rule the phonons' mean energy, so the Huang–Rhys factor is a lower bound. This hybrid's light wasn't checked against measurement.", "These further numbers aren't settled. By DD-RSH-CAM's own states, at +2, +1, 0, −1 and −2, (0/−1) lies 0.24 eV inside the valence band, and (+1/−1) lies 0.16 eV above the valence-band top. The energy of so spread a hole depends on the cell. At its one k-point, the perfect crystal's highest filled level lies 0.20 eV below the valence-band top, and the hole gains up to 0.19 eV by exchange with itself."]}, "run_times": {"this_property": ["Our DFT code, r²SCAN DFPT permittivity and Born charges with their ground state (8 atoms, 245 k-points, 245-point k-mesh for the density and further k-points of its own for the field's response): 45 s on 16 vCPUs (AMD EPYC).", "Our DFT code, RPA@r²SCAN dielectric matrix at one q-point with its ground state (8 atoms, 4 k-points, 728 empty bands, 150 eV screening cutoff): 12 s on 16 vCPUs (AMD EPYC).", "Our DFT code, DD-RSH-CAM single point (8 atoms, 5×5×5 k-mesh): 60 s on 16 vCPUs (AMD EPYC).", "Our DFT code, DD-RSH-CAM's screened stand-in single point with band energies (8 atoms, 5×5×5 k-mesh, bands at 1 k-point): 94 s on 16 vCPUs (AMD EPYC).", "Our DFT code, r²SCAN single point (8 atoms, 75 k-points): 12 s on 4 vCPUs (Intel Xeon).", "Our DFT code, HSE06 single point with band energies (8 atoms, 5×5×5 k-mesh, bands at 1 k-point): 2.5 min on 16 vCPUs (Intel Xeon).", "Our DFT code, r²SCAN single point with band energies (8 atoms, 5×5×5 k-mesh, bands at 4 k-points): 17 s on 4 vCPUs (Intel Xeon).", "Our DFT code, r²SCAN DFPT Γ-point phonons, permittivity and Born charges with their ground state (8 atoms, 245 k-points, 245-point k-mesh for the density and further k-points of its own for the field's response): 2.4 min on 16 vCPUs (Intel Xeon).", "pydefect, finite-size charge corrections, 32 runs: 1 to 3 s each on 4 vCPUs, summing to 70 s.", "Its runs, timed or not, include those on the perfect crystal, and the semilocal search for the defect's structures."]}}